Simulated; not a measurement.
{"material": "amorphous SiO₂/largely crystalline HfO₂ with an oxide layer of 50% Be and 50% V", "family": "dipole layers between amorphous silica and largely crystalline hafnia", "design": {"dopant": "V", "codopant": "Be", "share": 50}, "added_cations_1e14_per_cm2": {"Be": 3.63, "V": 3.63}, "method": "Learned potentials made this structure. NEP89 quenched the two films, and PET-MAD relaxed them, and then, with every mass set to 25 u, melted the middle of the stack at 5000 K, held it at 3200 K for 4.5 ps, cooled it to 1400 K in 9 ps and then to 100 K, and relaxed it. r²SCAN at 500 eV (PAW, Γ point, dipole correction) then relaxed it for up to 12 steps, towards 0.12 eV/Å. Atoms tagged 0 stayed where the potentials put them, and those tagged 2 moved as one body. The undoped stacks' and crystalline oxides' values were calculated beforehand in the DFT code, with the same PAW files. A threshold shift is the vacuum step of a blank, which is the same stack with a layer of HfO₂, less this stack's.", "check_against_measurements": "This method missed its check: for six elements, differences between mean shifts were 0.32 V off, where 0.25 was allowed and predicting no change gives 0.44. That supports a large change's direction, and not its size. The other quantities are unchecked. No measured shift was compared for Be. No measured shift was compared for V.", "limits": "There is no silicon channel, gate metal or fixed charge, and the layer was put at the interface by hand. The potentials have no explicit long-range electrostatics. PET-MAD's energies favour large dipoles more than r²SCAN's do, so it probably exaggerates differences between layers. The slab's free faces can set its gap. The melt's height is fixed by an assumed volume for each oxide, which the added thickness mostly repeats.", "note": "This is one small glass. Its step scatters from glass to glass by 0.6 to 1.2 V, depending on the layer, so only the mean of many is a prediction. A state's shares are as the DFT code divides it among the atoms, and another division would give other shares.", "zero_of_the_shifts": "The blank only adds HfO₂ to HfO₂, which should shift nothing, yet its vacuum step lies 0.26 ± 0.05 V from that of the stack with no layer, for an unknown cause. So the zero of these shifts is unsure by about that much, and those from the blank were mostly more negative than the measured ones.", "threshold_shift_of_all_cells_V": {"mean": 0.004, "standard_error": 0.084, "cells": 123, "mean_from_the_stack_with_no_layer": 0.261}, "r2SCAN": {"vacuum_step_hafnia_less_silica_eV": -2.126, "slab_gap_eV": 1.656, "highest_filled_state_shares": {"O": 0.94, "Si": 0.02, "Hf": 0.03, "Be": 0.0, "V": 0.01}, "lowest_empty_state_shares": {"O": 0.27, "Si": 0.0, "Hf": 0.03, "Be": 0.0, "V": 0.7}, "threshold_shift_V": 0.85, "largest_force_left_eV_per_angstrom": 0.748, "dopants": {"Be": {"effective_coordination_number": 2.9, "oxygen_bond_angstrom": 1.542, "share_of_its_oxygens_on_Si": 0.5, "share_of_its_oxygens_on_Hf": 0.3}, "V": {"effective_coordination_number": 3.88, "oxygen_bond_angstrom": 1.711, "share_of_its_oxygens_on_Si": 0.13, "share_of_its_oxygens_on_Hf": 0.67}}, "Si_O_Si_bridges": 42, "oxygens_on_one_Si": 12, "O_O_bonds": 0}, "structure_from_the_learned_potentials": {"cell_angstrom": [10.5, 10.5, 29.0], "elements": "O O O O O O Si O Si Si Si O O O O O Si Si Si O O O O O O Si Si Si O O O Si O O O O Si O O O O Si O O O O Si Si O O Si Si O O Si O O O O O Si Si Si Si O O O Si O O O Si O O Hf O O Hf Hf Hf O O O Hf O O O O Hf O O O Hf O O Hf O O O O Hf O Hf O O Hf O O O O O O Hf Hf Hf O Hf Hf O O O Hf Hf O Hf O O O Hf O Hf O O O O O O O O Hf Hf O O Hf Be Be V V O O O O O O O V O O O Be V Be O O O O", "tags": "0100011001001011101011011001110111101000011011110111000011000001101010102222111211211221221221212221112212222111221111111222111212112121212222111111111111111111111111", "positions_angstrom": [[2.609, 7.785, 8.339], [3.141, 5.71, 15.628], [5.663, 5.964, 8.556], [4.306, 8.141, 6.39], [8.296, 1.01, 6.227], [7.745, 6.799, 12.724], [9.947, 4.119, 11.736], [8.242, 5.737, 7.551], [5.286, 4.387, 8.49], [0.598, 6.909, 11.918], [10.488, 8.053, 6.505], [6.395, 3.799, 7.48], [1.497, 2.089, 9.516], [2.153, 3.563, 5.771], [5.29, 3.513, 9.833], [1.666, 9.9, 9.32], [2.93, 5.405, 11.275], [8.825, 5.439, 6.064], [1.301, 8.311, 9.107], [3.838, 4.085, 7.828], [3.725, 1.228, 8.908], [5.945, 7.861, 11.353], [0.274, 1.742, 6.06], [8.582, 3.431, 12.224], [8.091, 0.816, 12.889], [6.728, 1.001, 6.557], [0.624, 3.317, 6.305], [4.266, 0.244, 11.915], [7.785, 6.798, 9.863], [8.744, 9.626, 10.414], [6.477, 1.127, 8.185], [5.205, 0.592, 9.096], [1.929, 6.076, 12.394], [5.41, 0.468, 10.719], [6.22, 2.664, 12.091], [6.797, 8.0, 7.575], [1.034, 3.602, 9.4], [1.538, 8.068, 5.987], [9.853, 0.628, 8.255], [2.889, 5.972, 6.315], [6.051, 10.086, 6.134], [6.798, 6.958, 14.083], [10.455, 0.712, 10.987], [4.785, 4.361, 5.411], [2.843, 0.715, 11.322], [2.075, 4.641, 10.095], [2.386, 0.806, 9.754], [9.287, 0.561, 9.814], [9.567, 6.902, 5.767], [10.135, 3.775, 10.183], [7.746, 2.085, 11.851], [7.033, 6.647, 11.286], [9.976, 4.324, 5.735], [4.895, 9.647, 8.455], [7.15, 6.618, 8.368], [6.222, 2.207, 5.574], [4.184, 9.113, 12.128], [0.991, 7.559, 10.48], [7.487, 4.775, 5.302], [0.604, 3.731, 7.859], [3.409, 4.463, 6.294], [5.507, 8.925, 7.137], [6.265, 3.812, 5.86], [5.436, 3.914, 11.396], [3.76, 6.614, 10.663], [0.049, 7.833, 8.156], [9.482, 2.701, 14.701], [2.859, 7.511, 6.755], [0.031, 8.189, 12.719], [9.984, 9.557, 6.156], [3.954, 4.289, 11.959], [9.77, 0.587, 6.648], [8.835, 3.624, 21.684], [1.842, 8.875, 21.691], [7.085, 10.289, 22.17], [3.585, 1.229, 23.699], [1.692, 4.861, 17.775], [3.64, 0.851, 18.435], [5.122, 3.679, 19.58], [5.337, 2.376, 23.272], [6.302, 8.503, 13.983], [0.199, 2.362, 19.625], [3.59, 8.92, 23.65], [8.861, 0.67, 15.181], [6.37, 5.199, 11.365], [1.838, 6.153, 21.882], [7.088, 6.48, 23.694], [8.843, 10.038, 18.081], [7.087, 5.039, 22.168], [1.838, 3.625, 21.687], [8.281, 2.056, 18.745], [5.34, 3.622, 21.686], [3.586, 10.288, 22.173], [7.958, 6.636, 15.221], [8.837, 8.873, 21.688], [9.074, 3.629, 19.622], [0.088, 6.479, 23.696], [5.335, 0.902, 21.884], [7.087, 1.23, 23.694], [0.106, 7.589, 19.431], [7.043, 0.619, 18.206], [3.565, 4.824, 20.004], [8.836, 2.376, 23.27], [3.588, 3.671, 23.644], [2.239, 7.496, 17.535], [1.839, 7.624, 23.274], [1.837, 0.903, 21.883], [0.086, 1.231, 23.697], [3.589, 6.478, 23.695], [5.536, 2.052, 18.41], [3.685, 1.205, 16.313], [5.79, 5.222, 18.024], [0.087, 10.29, 22.172], [3.587, 5.039, 22.168], [0.159, 0.772, 18.393], [10.164, 1.051, 16.504], [8.953, 8.635, 19.53], [5.154, 1.69, 15.089], [7.089, 4.619, 20.039], [9.092, 9.108, 15.345], [10.472, 10.053, 20.071], [5.338, 7.625, 23.27], [1.837, 2.376, 23.272], [0.086, 8.921, 23.648], [5.233, 8.677, 19.634], [5.266, 9.933, 18.029], [7.043, 10.038, 20.003], [8.837, 0.9, 21.882], [1.883, 8.481, 19.488], [5.335, 8.873, 21.685], [9.644, 9.903, 12.207], [6.982, 7.344, 19.562], [5.338, 6.151, 21.88], [3.502, 2.375, 19.768], [7.084, 8.922, 23.644], [1.867, 10.125, 18.265], [7.087, 3.673, 23.646], [6.986, 1.023, 15.978], [0.084, 3.672, 23.643], [0.087, 5.04, 22.169], [8.838, 7.625, 23.273], [8.838, 6.152, 21.882], [3.661, 7.564, 19.651], [1.836, 3.669, 19.453], [4.546, 5.068, 14.991], [2.357, 2.063, 16.344], [9.151, 7.53, 16.057], [0.433, 2.32, 13.999], [1.93, 2.136, 17.825], [9.98, 5.722, 11.878], [0.638, 3.385, 12.619], [8.136, 1.655, 10.315], [1.733, 2.559, 15.037], [0.173, 6.716, 15.984], [8.581, 4.929, 18.094], [7.229, 5.843, 18.583], [4.649, 0.864, 13.347], [8.452, 7.47, 17.634], [0.169, 4.802, 20.091], [5.601, 8.65, 12.681], [1.868, 6.144, 16.667], [4.412, 7.856, 11.096], [3.696, 10.102, 20.079], [4.85, 3.538, 15.092], [0.063, 0.587, 13.748], [5.586, 5.968, 14.314]]}, "structure_after_r2SCAN": {"cell_angstrom": [10.5, 10.5, 29.0], "elements": "O O O O O O Si O Si Si Si O O O O O Si Si Si O O O O O O Si Si Si O O O Si O O O O Si O O O O Si O O O O Si Si O O Si Si O O Si O O O O O Si Si Si Si O O O Si O O O Si O O Hf O O Hf Hf Hf O O O Hf O O O O Hf O O O Hf O O Hf O O O O Hf O Hf O O Hf O O O O O O Hf Hf Hf O Hf Hf O O O Hf Hf O Hf O O O Hf O Hf O O O O O O O O Hf Hf O O Hf Be Be V V O O O O O O O V O O O Be V Be O O O O", "tags": "0100011001001011101011011001110111101000011011110111000011000001101010102222111211211221221221212221112212222111221111111222111212112121212222111111111111111111111111", "positions_angstrom": [[2.609, 7.785, 8.339], [3.48, 6.146, 15.372], [5.663, 5.964, 8.556], [4.306, 8.141, 6.39], [8.296, 1.01, 6.227], [7.928, 6.991, 12.658], [9.964, 4.301, 11.622], [8.242, 5.737, 7.551], [5.286, 4.387, 8.49], [0.665, 7.052, 11.878], [10.488, 8.053, 6.505], [6.395, 3.799, 7.48], [1.569, 2.195, 9.559], [2.153, 3.563, 5.771], [5.369, 3.584, 9.875], [1.664, 9.992, 9.131], [2.946, 5.48, 11.253], [8.825, 5.439, 6.064], [1.312, 8.394, 9.051], [3.838, 4.085, 7.828], [3.739, 1.27, 8.839], [6.027, 7.94, 11.302], [0.274, 1.742, 6.06], [8.599, 3.644, 12.144], [8.224, 1.071, 12.959], [6.728, 1.001, 6.557], [0.624, 3.317, 6.305], [4.253, 0.281, 11.842], [7.818, 6.779, 9.845], [8.732, 9.719, 10.542], [6.477, 1.127, 8.185], [5.196, 0.604, 9.063], [1.96, 6.18, 12.366], [5.415, 0.529, 10.68], [6.273, 2.779, 12.179], [6.797, 8.0, 7.575], [1.058, 3.68, 9.388], [1.538, 8.068, 5.987], [9.853, 0.628, 8.255], [2.889, 5.972, 6.315], [6.051, 10.086, 6.134], [7.098, 7.362, 14.033], [10.512, 0.761, 10.924], [4.785, 4.361, 5.411], [2.822, 0.644, 11.226], [2.079, 4.762, 10.055], [2.384, 0.854, 9.672], [9.294, 0.601, 9.832], [9.567, 6.902, 5.767], [10.124, 3.88, 10.094], [7.83, 2.244, 11.853], [7.109, 6.723, 11.29], [9.976, 4.324, 5.735], [4.895, 9.647, 8.455], [7.15, 6.618, 8.368], [6.222, 2.207, 5.574], [4.27, 9.166, 12.123], [1.082, 7.759, 10.486], [7.487, 4.775, 5.302], [0.604, 3.731, 7.859], [3.409, 4.463, 6.294], [5.507, 8.925, 7.137], [6.265, 3.812, 5.86], [5.466, 4.018, 11.431], [3.823, 6.667, 10.673], [0.049, 7.833, 8.156], [9.644, 3.072, 14.608], [2.859, 7.511, 6.755], [0.125, 8.305, 12.733], [9.984, 9.557, 6.156], [3.957, 4.352, 11.941], [9.77, 0.587, 6.648], [9.136, 4.228, 21.28], [2.143, 9.479, 21.287], [7.386, 10.893, 21.766], [3.886, 1.833, 23.295], [1.868, 5.338, 17.366], [3.926, 1.386, 18.047], [5.35, 4.171, 19.197], [5.638, 2.98, 22.868], [6.603, 8.885, 13.788], [0.352, 3.038, 18.974], [3.891, 9.524, 23.246], [9.136, 1.086, 15.097], [6.388, 5.311, 11.496], [2.139, 6.757, 21.478], [7.389, 7.084, 23.29], [9.1, 10.942, 17.427], [7.387, 5.642, 21.764], [2.138, 4.229, 21.283], [8.144, 2.851, 18.648], [5.641, 4.226, 21.282], [3.887, 10.892, 21.769], [8.244, 7.235, 15.228], [9.137, 9.477, 21.284], [9.318, 4.324, 19.197], [0.389, 7.083, 23.292], [5.636, 1.505, 21.48], [7.388, 1.834, 23.29], [0.437, 8.288, 19.332], [7.234, 1.293, 17.828], [3.834, 5.37, 19.591], [9.137, 2.98, 22.866], [3.889, 4.275, 23.24], [2.444, 7.971, 17.223], [2.14, 8.228, 22.87], [2.138, 1.507, 21.479], [0.387, 1.835, 23.293], [3.89, 7.082, 23.291], [5.652, 2.607, 17.95], [3.971, 1.618, 15.945], [5.91, 5.529, 17.577], [0.388, 10.894, 21.768], [3.888, 5.642, 21.764], [0.599, 1.37, 17.878], [10.867, 1.466, 15.958], [9.332, 9.383, 19.084], [5.424, 2.077, 14.67], [7.301, 5.339, 19.658], [9.468, 9.592, 14.717], [10.623, 10.826, 19.612], [5.639, 8.229, 22.866], [2.138, 2.98, 22.868], [0.387, 9.525, 23.244], [5.578, 9.241, 19.222], [5.555, 10.502, 17.666], [7.426, 10.544, 19.566], [9.138, 1.504, 21.478], [2.29, 8.961, 19.105], [5.636, 9.477, 21.281], [9.73, 10.058, 12.294], [7.275, 7.956, 18.68], [5.639, 6.754, 21.476], [3.738, 2.895, 19.453], [7.385, 9.526, 23.24], [2.184, 10.611, 17.918], [7.388, 4.277, 23.242], [7.2, 1.56, 15.716], [0.385, 4.276, 23.239], [0.388, 5.644, 21.765], [9.138, 8.229, 22.869], [9.139, 6.756, 21.478], [4.068, 8.059, 19.261], [2.105, 4.23, 19.061], [4.832, 5.435, 14.818], [2.705, 2.536, 15.932], [9.704, 8.085, 15.571], [0.644, 2.668, 13.922], [2.294, 2.676, 17.443], [10.023, 5.901, 11.731], [0.696, 3.61, 12.458], [8.17, 1.744, 10.333], [2.078, 3.127, 14.694], [0.636, 7.081, 15.36], [8.774, 5.674, 17.654], [7.291, 6.297, 18.137], [4.621, 0.998, 13.214], [9.558, 8.449, 17.148], [0.473, 5.411, 19.707], [5.766, 8.85, 12.554], [2.156, 6.616, 16.286], [4.482, 7.889, 11.136], [3.991, 10.61, 19.691], [5.068, 3.912, 14.749], [0.291, 1.002, 13.509], [5.912, 6.39, 14.373]]}, "run_times": ["melt and quench of 2 cells with the learned potential PET-MAD, 64 runs (166 atoms): 1,975 to 5,824 s each on 4 vCPUs (AMD EPYC, Intel Xeon).", "r²SCAN relaxation, 127 runs (166 atoms): 112 to 1,187 s each on 16 vCPUs (AMD EPYC, Intel Xeon).", "HSE06 single point, 4 runs (166 atoms): 580 to 856 s each on 16 vCPUs (AMD EPYC, Intel Xeon)."]}